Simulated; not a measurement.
{"formula": "Sr2CaAsN", "space_group": "Imma", "property": "refractive index and optical absorption", "method": {"name": "r²SCAN+rVV10 by independent particles, moved to HSE06's gap, without excitons, local fields, phonons or spin–orbit coupling", "program": "dft", "known_error": "In our tests on 54 crystals with direct gaps over 1.2 eV, it missed the refractive index measured below the gap by 3% on average, while Abbe numbers were about a quarter too high, and absorption near the edge was often only half the measured."}, "notes": ["The onsets share the error of HSE06's gap. In our tests on 150 semiconductors to which it gave 1 to 4 eV, HSE06 missed the measured gap by 0.3 eV on average, and was up to about 1 eV too narrow in ionic ones."], "caution": "Some of these results are doubtful; see the notes after them.", "values": {"refractive_index_at_long_wavelengths": 2.66, "electronic_permittivity": 7.1, "refractive_index_at_589_nm": 2.99, "refractive_index_at_589_nm_by_polarisation": {"along a": 2.99, "along b": 2.95, "along c": 3.03}, "birefringence_at_long_wavelengths": 0.155, "birefringence_at_589_nm": 0.087, "abbe_number": null, "onset_of_direct_absorption_at_1_per_μm_eV": 1.26, "onset_above_band_gap_eV": 0.15, "onset_of_direct_absorption_at_10_per_μm_eV": 2.56, "direct_absorption_at_589_nm_per_μm": 2.6, "efficiency_of_an_ideal_solar_cell_0.5_μm_thick_by_direct_absorption_percent": 27.5}, "structure": {"cell": {"a": 7.134, "b": 9.409, "c": 7.241}, "sites": [["Sr", "8g", 0.25, 0.0302, 0.25], ["Ca", "4e", 0, 0.25, 0.9323], ["As", "4e", 0, 0.25, 0.516], ["N", "4a", 0, 0, 0]], "relaxed_in": "r²SCAN+rVV10", "starting_structure": "a calculated one, made by putting other elements into a structure from the Materials Project or the Crystallography Open Database and relaxing it with the learned potential PET-OMat"}, "ground_state": {"method": "r²SCAN+rVV10", "program": "dft", "energy_above_hull_meV_per_atom": 16, "magnetic_order": "none"}, "notes_on_the_results": {"notes": ["Every transition is moved up by 0.41 eV, which makes the least direct gap 1.11 eV, as in HSE06. That is also its band gap.", "The transition across r²SCAN+rVV10's least direct gap, at Γ, is weak: its Kane energy 2|p|²/m is 0.87 eV, as a mean over polarisations (2.6 along a, 0.00 along b and 0.00 along c). The first transition at that point whose mean Kane energy is 1 eV or more lies 1.15 eV higher.", "Some polarisation reaches 1 per μm at 1.13 eV, and at 2.09 eV all of them do, a spread of 0.96 eV. By axis, it is first reached at 1.13 eV along a, 2.09 eV along b and 1.30 eV along c.", "Up to 8 eV, the mean ε₂, smoothed, has peaks of 9.9 at 4.3 eV and 10 at 5.2 eV.", "Light of 589 nm lies above the direct gap, so the index there is the real part of a complex one, which we haven't tested and which can change fast with the wavelength. The mean index rises by 0.4028 from 656 to 486 nm, for an Abbe number of 5.0, which doesn't count, since the crystal absorbs at or near those wavelengths.", "Sunlight (AM1.5G) offers 44.1 mA/cm² above the band gap of 1.11 eV, of which a film 500 nm thick on a mirror, with no reflection at its front, absorbs 36.9. With only the radiative loss of a perfect absorber with that gap, a film's efficiency would be 27.5%.", "The remaining notes are on the crystal's structure and ground state.", "At its size, the gap in r²SCAN+rVV10 is typically 20 to 40% too narrow, by our tests, and can be under half the real one."]}, "run_times": {"this_property": ["HSE06 single point (10 atoms, 4×4×4 k-mesh): 18 s on 16 vCPUs (AMD EPYC).", "r²SCAN+rVV10 single point with independent-particle optics, 2 runs (10 atoms, 5×5×5 k-mesh): 18 s (1 k-point for the optics, 46 empty bands) and 2.2 min (75 empty bands) on 4 vCPUs (AMD EPYC).", "Together these used 15 vCPU-minutes."]}}